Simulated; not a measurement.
{"formula": "MgZnS2", "space_group": "Pmc2_1", "property": "point defect", "of": {"defect": "F on S's site", "site": ["S", "2b", 0.5, 0.3434, 0.8679]}, "method": {"name": "r²SCAN supercell at one k-point, searched from several starting structures in PBEsol, corrected for its size, and set against HSE06's band edges", "program": "VASP 6.6.1, with our DFT code for the band edges and the permittivity, and pydefect 0.10.1 for the correction"}, "notes": ["The remaining notes are on the crystal's structure and ground state.", "The gap in r²SCAN is typically 20 to 30% too narrow, by our tests."], "caution": "Some of these results are doubtful; see the notes after them.", "values": {"host_band_gap_eV": 3.88, "stable_charges": [1, -1], "further_charges_may_be_stable": true, "transition_levels": [{"charges": "+1/-1", "above_valence_band_eV": 2.98, "below_conduction_band_eV": 0.9}], "formation_energy_with_fermi_level_at_valence_band_top_eV": {"+1": -1.03, "-1": 4.94}, "formation_energy_with_fermi_level_in_mid_gap_eV": 0.91, "growth_for_these_energies": {"favours_the_defect": "most", "chemical_potentials_from_elements_at_0_K_eV": {"F": -5.06, "S": -1.96}, "in_equilibrium_with": ["the phases into which the crystal would decompose, in its place", "elemental Zn", "solid MgS from the Materials Project", "solid ZnS from the Materials Project", "solid MgF₂ from the Materials Project"]}}, "structure": {"cell": {"a": 3.906, "b": 6.795, "c": 6.368}, "sites": [["Mg", "2a", 0, 0.1708, 0], ["Zn", "2b", 0.5, 0.336, 0.5], ["S", "2a", 0, 0.1737, 0.3853], ["S", "2b", 0.5, 0.3434, 0.8679]], "relaxed_in": "r²SCAN", "starting_structure": "a calculated one from the Alexandria database"}, "ground_state": {"method": "r²SCAN", "program": "our DFT code", "energy_above_hull_meV_per_atom": 26, "magnetic_order": "none"}, "notes_on_the_results": {"notes": ["Charges from +1 to −1 were calculated, in a supercell of 48 atoms whose images lie 10.1 Å apart. There, at one mean-value k-point, away from Γ, VASP relaxed 13 defect structures with PBEsol, and then, with r²SCAN, the best at each charge that the defect held. A relaxation stops, often at its first step in the second functional, once it is predicted to gain under 4 meV more in the first or 8 meV in the second, and that gain is counted. One that runs out of steps may have up to 50 meV left. The size correction (after Kumagai and Oba) uses a static permittivity of 7.1 to 7.6 by axis. Of two sites it is on the one that is lowest at a charge of +1, by 0.08 eV in PBEsol. Its other charges were started only there, and on another site its levels may differ.", "Aligned by the mean electrostatic potential, HSE06's valence-band top lies 0.45 eV below r²SCAN's, and its conduction-band bottom 0.12 eV above r²SCAN's, whose gap is 3.31 eV with the supercell's settings. Unless it is said below, a deep level stays put while those edges move, so its depth changes by that edge's shift.", "The level (+1/−1) takes more than one electron at once, but there the charge 0 lies 0.01 eV higher with its electron self-trapped (and its self-interaction taken out), so near that a negative U isn't shown.", "At a charge of +1, it has 2 Mg at 1.91 Å, where S had 2 Zn at 2.34 Å and 2 Mg at 2.43 Å (of which 2 Zn are now 3.33 to 3.41 Å away), and lies 0.7 Å off the site. At a charge of −1, it has 2 Mg at 1.87 Å, where S had 2 Zn at 2.34 Å and 2 Mg at 2.43 Å (of which 2 Zn are now 3.10 Å away), and lies 1.5 Å off the site.", "These energies put the crystal 26 meV per atom above its competing phases of other formulas, which is within the functional's error, so it is taken as level with them, which narrows the chemical potentials' range or fixes them.", "The following capture's numbers are only for information, and aren't settled, since one of its two states is never stable. At a charge of 0 the defect can capture a hole from the valence-band top, which frees 2.99 eV. The atoms then move, by 6.2 amu^½ Å in mass-weighted distance, and give 1.21 eV to phonons, so the emission peaks at 1.78 eV. Of that relaxation, 0.18 eV is the correction for the cell's size, mostly for the ions' polarisation beyond it. The motion and its forces are only those within the cell. By the forces that set off that motion, the phonons' mean energy is 27 meV, and so the Huang–Rhys factor is 45. That makes the band 0.42 eV wide at half its height in the cold, and 0.62 eV at 300 K. The two states' parabolas cross 0.65 eV up, which is the classical barrier to capture without light. Any error in HSE06's gap passes into these energies. This capture is at the level (+1/0), 2.99 eV above the valence-band top and 0.89 eV below the conduction-band bottom. That isn't among the levels above, since the state at a charge of 0 misses being stable by 0.01 eV where it comes nearest. In that state the electron traps itself. 50% of its orbital is on one Zn, with 29% in all on three S and 6% on one F nearby. The Zn's 3 bonds to S, of 2.26 Å, lengthen by 0.18 Å. The Zn moves 0.73 Å relative to those neighbours.", "With the Fermi level at the valence-band top, the formation energy is 1.96 eV at a charge of 0. By these runs that charge is never stable.", "F₂ is taken as no richer than at 1000 K and 1 bar, and all else is at 0 K. With the Fermi level less than 1.03 eV above the valence-band top its energy is below zero, so it would form until it had pushed the Fermi level back.", "Only the nearest neighbours are listed, so longer bonds may be left out. HSE06 often makes so wide a gap too narrow, by a few tenths of an eV or, in the widest, by over 2 eV, so levels may lie further from one edge or both than is given, and one just inside the true gap may be missed. The edges' error also passes into the formation energies of charged states, and of those with a shallow or localised carrier."], "on_the_method": {"known_error": "Twenty donors' levels were 0.15 eV from measured ones on average, but the seven deeper than 0.1 eV were 0.4 off and the worst 1.4; formation energies were 0.5 eV off for Schottky and Frenkel pairs, nearly all in halides, and a like calculation of neutral oxygen vacancies was 0.8 eV off."}}, "run_times": {"this_property": ["Our DFT code, r²SCAN single point (8 atoms, 54 k-points): 7 s on 4 vCPUs (AMD EPYC).", "Our DFT code, HSE06 single point with band energies (8 atoms, 45 k-points, bands at 1 k-point): 25 s on 16 vCPUs (AMD EPYC).", "Our DFT code, r²SCAN single point with band energies (8 atoms, 128 k-points, bands at 4 k-points): 10 s on 4 vCPUs (AMD EPYC).", "Our DFT code, r²SCAN DFPT Γ-point phonons, permittivity and Born charges with their ground state (8 atoms, 54 k-points, further k-points of its own for the field's response): 44 s on 16 vCPUs (Intel Xeon).", "pydefect, finite-size charge corrections, 16 runs: 2 to 4 s each on 4 vCPUs, summing to 44 s.", "Its runs, timed or not, include those on the perfect crystal, and any on an element, but not those behind its hull of competing phases."]}}